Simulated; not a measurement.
{"material": "amorphous SiO₂/largely crystalline HfO₂ with an oxide layer of 50% La and 50% Tm", "family": "dipole layers between amorphous silica and largely crystalline hafnia", "design": {"dopant": "La", "codopant": "Tm", "share": 50}, "added_cations_1e14_per_cm2": {"La": 3.63, "Tm": 3.63}, "method": "Learned potentials made this structure. NEP89 quenched the two films, and PET-MAD relaxed them, and then, with every mass set to 25 u, melted the middle of the stack at 5000 K, held it at 3200 K for 4.5 ps, cooled it to 1400 K in 9 ps and then to 100 K, and relaxed it. r²SCAN in our DFT code at 500 eV (PAW, Γ point, dipole correction) then relaxed it for up to 12 steps, towards 0.12 eV/Å. Atoms tagged 0 stayed where the potentials put them, and those tagged 2 moved as one body. The undoped stacks' and crystalline oxides' values were calculated beforehand in our DFT code, with the same PAW files. A threshold shift is the vacuum step of a blank, which is the same stack with a layer of HfO₂, less this stack's. The learned potential is poor for open 4f shells, so it melted Lu in place of Tm, and only the DFT relaxation tells the two apart. There Tm is trivalent, with its 4f electrons held in the core, so their levels are left out of the gap.", "check_against_measurements": "This method missed its check: for six elements, differences between mean shifts were 0.32 V off, where 0.25 was allowed and predicting no change gives 0.44. That supports a large change's direction, and not its size. The other quantities are unchecked. No measured shift was compared for Tm.", "limits": "There is no silicon channel, gate metal or fixed charge, and the layer was put at the interface by hand. The potentials have no explicit long-range electrostatics. PET-MAD's energies favour large dipoles more than r²SCAN's do, so it probably exaggerates differences between layers. The slab's free faces can set its gap. The melt's height is fixed by an assumed volume for each oxide, which the added thickness mostly repeats.", "note": "This is one small glass. Its step scatters from glass to glass by 0.6 to 1.2 V, depending on the layer, so only the mean of many is a prediction. A state's shares are as our DFT code divides it among the atoms, and another division would give other shares.", "caution": "Some of these results are doubtful; see the notes after them.", "zero_of_the_shifts": "The blank only adds HfO₂ to HfO₂, which should shift nothing, yet its vacuum step lies 0.26 ± 0.05 V from that of the stack with no layer, for an unknown cause. So the zero of these shifts is unsure by about that much, and those from the blank were mostly more negative than the measured ones.", "threshold_shift_of_all_cells_V": {"mean": -0.441, "standard_error": 0.075, "cells": 128, "mean_from_the_stack_with_no_layer": -0.177}, "r2SCAN": {"vacuum_step_hafnia_less_silica_eV": -1.144, "slab_gap_eV": 4.444, "highest_filled_state_shares": {"O": 0.95, "Si": 0.0, "Hf": 0.04, "Tm": 0.0, "La": 0.0}, "lowest_empty_state_shares": {"O": 0.46, "Si": 0.02, "Hf": 0.29, "Tm": 0.04, "La": 0.2}, "threshold_shift_V": 0.146, "largest_force_left_eV_per_angstrom": 0.099, "dopants": {"La": {"effective_coordination_number": 5.44, "oxygen_bond_angstrom": 2.406, "share_of_its_oxygens_on_Si": 0.59, "share_of_its_oxygens_on_Hf": 0.41}, "Tm": {"effective_coordination_number": 5.53, "oxygen_bond_angstrom": 2.212, "share_of_its_oxygens_on_Si": 0.25, "share_of_its_oxygens_on_Hf": 0.75}}, "Si_O_Si_bridges": 41, "oxygens_on_one_Si": 14, "O_O_bonds": 0}, "structure_from_the_learned_potentials": {"cell_angstrom": [10.5, 10.5, 29.0], "elements": "O O Si Si Si Si O Si O O O Si O O O O O O O O Si Si Si Si O O O O O O O Si O O O O O O Si O Si O O O Si Si Si Si O O Si Si Si O O O Si O O O O O O Si Si Si O O O O O O Hf O O O Hf O Hf O O Hf Hf O Hf O O O O Hf O Hf Hf O O O O O O O O O O O O O O O O Hf O O Hf Hf O Hf O O O O Hf Hf Hf O Hf Hf Hf Hf O O O O O O Hf O O O O Hf Hf O O Hf Tm O O O Tm La La O La O La Tm Tm O O O O O O O", "tags": "01000011111001110101001001000010001001101101101111101111101100010011000011211122222122212221112211222121211111121222211212121221121122211211212111111111111111111111", "positions_angstrom": [[1.488, 1.186, 7.015], [3.735, 1.63, 9.78], [5.208, 3.607, 6.359], [2.001, 6.512, 8.58], [0.108, 1.765, 7.709], [2.524, 10.424, 6.789], [9.904, 2.74, 11.707], [0.202, 9.771, 11.846], [4.202, 4.418, 10.035], [7.031, 9.353, 11.021], [8.72, 4.103, 13.995], [10.142, 4.735, 8.009], [2.964, 9.984, 8.308], [9.45, 9.386, 15.975], [4.588, 9.728, 10.425], [10.109, 9.625, 13.366], [0.076, 7.246, 5.216], [5.841, 0.889, 12.181], [6.92, 10.474, 6.228], [7.58, 9.739, 14.302], [5.449, 0.636, 6.561], [6.545, 5.991, 6.501], [2.402, 6.01, 13.963], [3.738, 6.014, 6.224], [5.057, 3.62, 7.975], [6.713, 4.158, 10.129], [7.717, 6.801, 5.745], [5.443, 2.107, 5.882], [2.614, 6.814, 5.391], [1.752, 9.341, 5.857], [2.483, 7.171, 9.953], [5.653, 4.68, 9.039], [9.348, 0.839, 7.2], [1.266, 7.563, 7.584], [8.318, 7.313, 9.927], [9.539, 5.99, 7.189], [3.376, 6.123, 7.809], [4.985, 9.038, 12.953], [9.197, 6.07, 10.474], [9.103, 8.836, 6.33], [5.611, 9.802, 11.71], [0.185, 1.759, 9.314], [10.342, 3.314, 7.229], [0.942, 0.689, 11.607], [8.358, 5.621, 13.594], [9.23, 7.217, 6.145], [3.538, 3.029, 10.614], [9.097, 10.19, 14.527], [8.726, 5.597, 11.961], [9.255, 4.803, 9.425], [0.607, 2.118, 10.853], [4.172, 0.146, 9.187], [1.584, 7.172, 11.283], [8.831, 6.781, 14.643], [0.163, 6.641, 10.765], [1.379, 8.658, 11.854], [4.965, 1.898, 13.179], [7.96, 9.428, 8.425], [1.906, 3.105, 10.835], [9.584, 9.523, 10.679], [6.523, 4.466, 5.933], [3.907, 4.44, 5.796], [3.986, 0.092, 6.042], [8.204, 8.941, 9.984], [1.427, 7.761, 5.967], [8.323, 10.082, 6.998], [6.744, 5.696, 13.445], [1.028, 5.422, 14.601], [5.176, 6.732, 6.034], [1.083, 5.178, 8.62], [6.45, 5.825, 8.151], [5.37, 0.556, 8.181], [3.565, 1.365, 16.351], [3.906, 0.498, 18.245], [7.531, 4.235, 21.962], [7.48, 8.498, 17.796], [5.725, 9.678, 18.297], [9.331, 5.681, 20.102], [7.532, 8.016, 23.341], [0.536, 6.769, 21.76], [4.031, 4.241, 21.972], [5.782, 5.351, 22.245], [4.029, 8.019, 23.347], [2.568, 10.13, 16.245], [5.782, 0.107, 22.254], [0.531, 4.24, 21.971], [9.281, 1.47, 23.734], [0.603, 8.345, 17.91], [2.28, 1.475, 23.741], [4.031, 2.771, 23.365], [5.782, 1.472, 23.732], [0.577, 6.878, 19.583], [7.526, 7.06, 19.628], [4.101, 5.623, 18.062], [2.282, 9.167, 23.778], [2.281, 3.919, 23.785], [6.081, 4.31, 16.266], [2.266, 0.332, 20.144], [9.278, 3.915, 23.783], [0.534, 9.494, 21.962], [4.024, 1.522, 21.778], [2.246, 8.121, 19.827], [2.28, 6.724, 23.725], [7.404, 3.128, 18.123], [7.53, 1.517, 21.776], [5.459, 10.191, 16.315], [7.65, 0.52, 18.048], [5.746, 2.973, 19.958], [7.452, 5.762, 18.122], [5.796, 4.41, 18.395], [5.76, 5.655, 20.104], [4.019, 6.77, 21.761], [9.293, 9.68, 18.299], [0.533, 8.017, 23.346], [5.783, 9.163, 23.773], [2.281, 0.113, 22.259], [7.531, 9.49, 21.955], [9.283, 8.171, 19.642], [5.811, 8.167, 19.76], [4.03, 9.494, 21.962], [2.272, 9.598, 18.403], [0.531, 2.77, 23.366], [4.051, 1.875, 19.702], [9.282, 6.72, 23.713], [7.556, 1.795, 19.655], [9.281, 5.351, 22.245], [2.281, 5.357, 22.25], [4.02, 6.997, 19.593], [5.799, 0.424, 20.006], [5.784, 3.917, 23.784], [2.132, 2.723, 16.299], [2.171, 2.835, 19.469], [5.78, 6.723, 23.712], [0.533, 1.522, 21.779], [7.531, 2.768, 23.362], [2.265, 5.608, 20.038], [9.24, 0.332, 20.103], [9.28, 9.16, 23.771], [9.451, 2.846, 19.627], [5.414, 5.406, 14.842], [9.283, 0.107, 22.254], [4.306, 2.923, 17.824], [7.53, 6.764, 21.758], [0.538, 1.638, 19.734], [7.375, 8.177, 15.653], [4.092, 1.172, 14.355], [4.004, 8.463, 18.058], [2.253, 6.208, 12.368], [4.184, 9.042, 14.909], [0.472, 7.445, 15.788], [7.518, 2.343, 15.905], [3.587, 4.973, 14.28], [0.36, 3.091, 14.682], [5.46, 7.296, 15.431], [7.66, 3.173, 11.864], [2.409, 4.318, 17.973], [9.186, 4.45, 18.231], [0.577, 5.646, 17.871], [9.574, 3.335, 16.465], [9.264, 1.277, 14.637], [0.503, 0.393, 18.168], [6.102, 2.847, 13.844], [2.597, 7.466, 14.697], [4.104, 2.787, 12.136]]}, "structure_after_r2SCAN": {"cell_angstrom": [10.5, 10.5, 29.0], "elements": "O O Si Si Si Si O Si O O O Si O O O O O O O O Si Si Si Si O O O O O O O Si O O O O O O Si O Si O O O Si Si Si Si O O Si Si Si O O O Si O O O O O O Si Si Si O O O O O O Hf O O O Hf O Hf O O Hf Hf O Hf O O O O Hf O Hf Hf O O O O O O O O O O O O O O O O Hf O O Hf Hf O Hf O O O O Hf Hf Hf O Hf Hf Hf Hf O O O O O O Hf O O O O Hf Hf O O Hf Tm O O O Tm La La O La O La Tm Tm O O O O O O O", "tags": "01000011111001110101001001000010001001101101101111101111101100010011000011211122222122212221112211222121211111121222211212121221121122211211212111111111111111111111", "positions_angstrom": [[1.488, 1.186, 7.015], [3.747, 1.639, 9.758], [5.208, 3.607, 6.359], [2.001, 6.512, 8.58], [0.108, 1.765, 7.709], [2.524, 10.424, 6.789], [10.004, 2.821, 11.712], [0.261, 9.812, 11.745], [4.224, 4.469, 10.014], [7.024, 9.286, 10.976], [8.48, 4.117, 13.837], [10.142, 4.735, 8.009], [2.964, 9.984, 8.308], [9.216, 9.491, 15.716], [4.576, 9.67, 10.374], [10.19, 9.604, 13.262], [0.076, 7.246, 5.216], [5.762, 0.87, 12.008], [6.92, 10.474, 6.228], [7.558, 9.816, 13.815], [5.449, 0.636, 6.561], [6.545, 5.991, 6.501], [2.216, 6.032, 13.888], [3.738, 6.014, 6.224], [5.057, 3.62, 7.975], [6.733, 4.07, 10.045], [7.717, 6.801, 5.745], [5.443, 2.107, 5.882], [2.614, 6.814, 5.391], [1.752, 9.341, 5.857], [2.521, 7.197, 9.909], [5.653, 4.68, 9.039], [9.348, 0.839, 7.2], [1.266, 7.563, 7.584], [8.438, 7.335, 9.855], [9.539, 5.99, 7.189], [3.376, 6.123, 7.809], [4.954, 9.013, 12.901], [9.252, 6.073, 10.441], [9.103, 8.836, 6.33], [5.604, 9.749, 11.653], [0.134, 1.763, 9.312], [10.342, 3.314, 7.229], [0.998, 0.741, 11.547], [8.084, 5.623, 13.388], [9.23, 7.217, 6.145], [3.537, 3.066, 10.533], [9.028, 10.244, 14.231], [8.652, 5.586, 11.846], [9.273, 4.795, 9.414], [0.644, 2.167, 10.804], [4.172, 0.146, 9.187], [1.647, 7.206, 11.241], [8.477, 6.815, 14.409], [0.221, 6.592, 10.84], [1.447, 8.723, 11.715], [4.932, 1.883, 13.01], [7.96, 9.428, 8.425], [1.909, 3.174, 10.688], [9.596, 9.6, 10.622], [6.523, 4.466, 5.933], [3.907, 4.44, 5.796], [3.986, 0.092, 6.042], [8.232, 8.942, 9.962], [1.427, 7.761, 5.967], [8.323, 10.082, 6.998], [6.495, 5.607, 13.07], [0.718, 5.51, 14.2], [5.176, 6.732, 6.034], [1.083, 5.178, 8.62], [6.45, 5.825, 8.151], [5.37, 0.556, 8.181], [3.334, 1.548, 16.06], [3.876, 0.567, 17.843], [7.417, 4.299, 21.588], [7.387, 8.517, 17.536], [5.621, 9.688, 17.997], [9.218, 5.753, 19.743], [7.417, 8.08, 22.966], [0.422, 6.833, 21.385], [3.917, 4.304, 21.597], [5.668, 5.415, 21.871], [3.915, 8.083, 22.972], [2.438, 10.245, 15.955], [5.667, 0.171, 21.879], [0.417, 4.304, 21.597], [9.167, 1.534, 23.359], [0.459, 8.442, 17.592], [2.166, 1.539, 23.367], [3.917, 2.835, 22.99], [5.667, 1.536, 23.357], [0.446, 6.984, 19.236], [7.417, 7.12, 19.262], [3.997, 5.707, 17.707], [2.167, 9.231, 23.403], [2.167, 3.983, 23.41], [5.986, 4.357, 15.954], [2.181, 0.408, 19.754], [9.163, 3.979, 23.408], [0.42, 9.558, 21.587], [3.909, 1.586, 21.404], [2.124, 8.198, 19.482], [2.166, 6.788, 23.35], [7.295, 3.198, 17.814], [7.416, 1.581, 21.402], [5.536, 9.865, 15.956], [7.498, 0.576, 17.693], [5.606, 3.034, 19.593], [7.341, 5.812, 17.772], [5.68, 4.484, 18.044], [5.65, 5.721, 19.741], [3.905, 6.834, 21.386], [9.167, 9.742, 17.975], [0.419, 8.081, 22.972], [5.669, 9.227, 23.398], [2.167, 0.177, 21.884], [7.417, 9.554, 21.58], [9.18, 8.241, 19.338], [5.672, 8.222, 19.432], [3.915, 9.558, 21.587], [2.145, 9.674, 18.043], [0.417, 2.834, 22.991], [3.934, 1.931, 19.332], [9.168, 6.784, 23.339], [7.43, 1.843, 19.303], [9.167, 5.415, 21.871], [2.167, 5.421, 21.876], [3.887, 7.061, 19.232], [5.683, 0.484, 19.673], [5.67, 3.981, 23.409], [1.907, 2.839, 15.997], [2.047, 2.9, 19.086], [5.665, 6.787, 23.337], [0.419, 1.586, 21.404], [7.417, 2.832, 22.987], [2.142, 5.672, 19.648], [9.116, 0.396, 19.739], [9.166, 9.224, 23.397], [9.332, 2.899, 19.302], [5.222, 5.374, 14.541], [9.168, 0.171, 21.88], [4.143, 3.02, 17.453], [7.415, 6.827, 21.383], [0.425, 1.717, 19.365], [7.046, 8.411, 15.316], [4.066, 1.205, 14.205], [3.864, 8.523, 17.7], [2.435, 6.318, 12.313], [3.932, 8.989, 14.782], [0.095, 7.412, 15.533], [7.465, 2.394, 15.622], [3.292, 4.938, 14.366], [0.223, 3.164, 14.319], [5.251, 7.218, 15.125], [7.68, 3.073, 11.737], [2.279, 4.448, 17.631], [9.071, 4.504, 17.912], [0.426, 5.759, 17.498], [9.484, 3.368, 16.173], [9.19, 1.334, 14.267], [0.377, 0.476, 17.809], [6.082, 2.818, 13.634], [2.316, 7.449, 14.695], [4.021, 2.827, 12.073]]}, "notes_on_the_results": {"known_limit": "Where our DFT code holds a lanthanide's 4f shell in the core, it uses pslibrary's PAW files with an added f projector. That projector was set by agreement with VASP, so a repeat in VASP isn't wholly independent. "}, "run_times": ["melt and quench of 2 cells with the learned potential PET-MAD, 64 runs (164 atoms): 2,121 to 5,505 s each on 4 vCPUs (AMD EPYC, Intel Xeon).", "r²SCAN relaxation in our DFT code, 128 runs (164 atoms): 119 to 1,366 s each on 16 vCPUs (AMD EPYC, Intel Xeon).", "HSE06 single point in our DFT code, 4 runs (164 atoms): 464 to 1,400 s each on 16 vCPUs (AMD EPYC, Intel Xeon)."]}